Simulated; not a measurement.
{"title": "B in place of Ga, by its depth in H-covered GaN(0001)-2×2 with N adatoms", "sort": "surface segregation", "process": "epitaxy on GaN from the vapour, or its doping, pretreatment or contamination", "equation": "B (deep) + Ga (shallow) → B (shallow) + Ga (deep)", "surface": "H-covered GaN(0001)-2×2 with N adatoms: the face that ends in Ga, with one adatom over a hollow and one rest atom in each 2×2 unit. Each dangling bond bears H.", "series": [{"series": "surface segregation, as the dopant changes (its sublattice: cation sites; crystal: GaN; face: (0001)-2×2 with N adatoms; cover: H)", "what_changes": "the dopant", "here": "B"}, {"series": "surface segregation, as the face changes (dopant: B; its sublattice: cation sites; crystal: GaN; cover: H)", "what_changes": "the face", "here": "(0001)-2×2 with N adatoms"}, {"series": "surface segregation, as the crystal changes (dopant: B; its sublattice: cation sites; face: (0001)-2×2 with N adatoms; cover: H)", "what_changes": "the crystal", "here": "GaN"}], "method": {"slab": "The slab has 10 atomic layers, and was built at the bulk's r²SCAN+rVV10 lattice constants. Its lowest two layers are held, as is the underside's ending of H on three dangling bonds in four and BF₃ on the fourth. The top's reconstruction and cover were chosen, and weren't tested against others. The dopant was relaxed from the lattice's sites. No other form, such as an interstitial, was searched for. For this record DFT relaxed all but the 45 held atoms of the slab's 150 (Ga₅₉B₄N₆₃H₁₅F₉), in a periodic cell of 11.01 by 11.01 Å at 120° (1.05 nm²) that is 27.5 Å high.", "dft": "Plane-wave PAW DFT in our DFT code, with a cutoff of 570 eV (around which the plane waves fade out), a 2×2 mesh of k-points shifted from Γ by 0.5 and 0.5 of a step, Gaussian smearing of 0.02 eV and a dipole correction. Structures were converged on r²SCAN+rVV10's own forces, to 0.03 eV/Å unless a doubt says otherwise, by our optimiser, in which a learned potential only chooses the next point. Each energy is then a single point with a search for lower electronic states, magnetic ones included. The values in HSE06-D3(BJ), rev-vdW-DF2, RPBE and ωB97M-V are such single points on r²SCAN+rVV10's structures, and not those methods' own minima or saddles. RPBE has no dispersion term, so can put a state that dispersion binds, as it does a large adsorbed molecule, far too high.", "search": "Each slab was relaxed by DFT from the built lattice, with no search for rebuilt forms, so a lower form may exist."}, "known_errors": ["This sort of step missed our check against measurements. Against 6 measured segregation enthalpies on Si(001) and Ge(001), r²SCAN+rVV10 was off by 0.29 eV on average (53% of their mean size), and too low in 4. On the same structures the error was 0.30 eV (53%) in HSE06-D3(BJ), 0.26 eV (47%) in rev-vdW-DF2, 0.28 eV (51%) in RPBE. Of 9 differences over 0.3 eV between those cases, r²SCAN+rVV10 had the right sign in 8, and was off by 0.39 eV (72%) on average. The references are all one laboratory's, from growth that may not have reached equilibrium, and no compound was checked.", "On our structures, mostly of non-metals, VASP's single points repeated 133 of r²SCAN+rVV10's barriers to 0.008 eV on average (1% of their mean size), and 159 reaction energies to 0.012 eV (1%). A finer k-mesh moved such values by under 0.01 eV on average (under 1%), and by 0.17 eV at most.", "Segregation energies can depend more on the k-mesh than that average, where the dopant gives a carrier. A dopant can also give its carrier to the surface's own states, and its energy then needn't have levelled off by the deep reference's layer.", "Energies are electronic ones, extrapolated to no smearing, with no zero-point, thermal or entropy terms and no spin–orbit coupling. They hold for this slab and coverage, and the slab's size wasn't varied for this case."], "doubts": ["Some of these results are doubtful; see the notes after them."], "values": [{"quantity": "segregation energy to the top atomic layer (a covered site)", "definition": "The neutral slab's energy with the B atom there, less that with it in the fifth atomic layer, so it's negative where the shallower site is favoured. There is one B atom to 105 Å² of the face, so neither state is the dilute bulk's. Where a layer has several such sites, the lowest counts. In a covered site the B atom starts bonded to that site's H.", "eV": {"r²SCAN+rVV10": -0.57, "HSE06-D3(BJ)": -0.69, "rev-vdW-DF2": -0.54, "RPBE": -0.64, "ωB97M-V": -0.56}, "agreement": "The slab's 4 methods with dispersion agree on the sign, and span 0.15 eV, or 26% of r²SCAN+rVV10's value. RPBE, without dispersion, has the same sign as r²SCAN+rVV10."}, {"quantity": "segregation energy to the top atomic layer (a site that bears an adatom)", "definition": "As for the value before, at this site.", "eV": {"r²SCAN+rVV10": 0.12, "HSE06-D3(BJ)": 0.02, "rev-vdW-DF2": 0.37, "RPBE": 0.35, "ωB97M-V": 0.06}, "agreement": "The slab's 4 methods with dispersion agree on the sign, and span 0.35 eV, or 292% of r²SCAN+rVV10's value. RPBE, without dispersion, has the same sign as r²SCAN+rVV10."}, {"quantity": "segregation energy to the third atomic layer", "definition": "As for the value before, at this site.", "eV": {"r²SCAN+rVV10": -0.22, "HSE06-D3(BJ)": -0.24, "rev-vdW-DF2": -0.23, "RPBE": -0.24, "ωB97M-V": -0.23}, "agreement": "The slab's 4 methods with dispersion agree on the sign, and span 0.02 eV, or 9% of r²SCAN+rVV10's value. RPBE, without dispersion, has the same sign as r²SCAN+rVV10."}], "states": {"about": "All of these are r²SCAN+rVV10's, unless a key names another method. An atom's number is its place in the cell, and a bonded neighbour is any atom within about 1.3 times the sum of the covalent radii, which at a saddle can be a mere contact. A slab's gap and edges are those of the whole thin slab at its k-points, surface states and underside included, so they aren't the material's own. Those points omit Γ, so they can overstate even the slab's gap, and serve only to compare states. The dipole is the whole cell's, and is positive where its positive end is on top.", "each": [{"state": "B in the top atomic layer (a covered site)", "formula": "Ga₅₉B₄N₆₃H₁₅F₉", "forms_relaxed_by_dft": 1, "bonded_neighbours_Å": {"B3": "H150 1.24, N17 1.63, N15 1.63, N13 1.63"}, "bader_charges_e": {"B3": 2.14}, "gap_eV": {"r²SCAN+rVV10": 2.67, "HSE06-D3(BJ)": 3.51}, "band_edges_from_the_vacuum_eV": {"r²SCAN+rVV10": {"highest_filled": -5.41, "lowest_empty": -2.74}, "HSE06-D3(BJ)": {"highest_filled": -5.87, "lowest_empty": -2.36}}, "dipole_e_Å": 1.57, "positions_Å": "B3 0.92 1.59 18.77; N13 1.69 0.24 18.28; N15 -0.64 1.59 18.28; N17 1.69 2.93 18.28; H150 0.92 1.59 20.01"}, {"state": "B in the top atomic layer (a site that bears an adatom)", "formula": "Ga₅₉B₄N₆₃H₁₅F₉", "forms_relaxed_by_dft": 1, "bonded_neighbours_Å": {"B6": "N17 1.49, N20 1.49, N143 1.54"}, "bader_charges_e": {"B6": 2.25}, "gap_eV": {"r²SCAN+rVV10": 2.16, "HSE06-D3(BJ)": 3.01}, "band_edges_from_the_vacuum_eV": {"r²SCAN+rVV10": {"highest_filled": -4.92, "lowest_empty": -2.76}, "HSE06-D3(BJ)": {"highest_filled": -5.4, "lowest_empty": -2.39}}, "dipole_e_Å": 1.55, "positions_Å": "B6 3.19 4.00 18.90; N17 2.02 3.32 18.29; N20 4.37 4.67 18.29; N143 2.72 4.82 20.11"}, {"state": "B in the third atomic layer", "formula": "Ga₅₉B₄N₆₃H₁₅F₉", "forms_relaxed_by_dft": 2, "bonded_neighbours_Å": {"B29": "N17 1.56, N39 1.66, N42 1.68, N43 1.68"}, "bader_charges_e": {"B29": 2.21}, "gap_eV": {"r²SCAN+rVV10": 2.76, "HSE06-D3(BJ)": 3.6}, "band_edges_from_the_vacuum_eV": {"r²SCAN+rVV10": {"highest_filled": -5.55, "lowest_empty": -2.79}, "HSE06-D3(BJ)": {"highest_filled": -6.01, "lowest_empty": -2.41}}, "dipole_e_Å": 1.53, "positions_Å": "N17 1.83 3.17 17.90; B29 1.83 3.16 16.34; N39 1.05 1.82 15.76; N42 3.42 3.16 15.82; N43 1.02 4.54 15.82"}, {"state": "B in the fifth atomic layer", "formula": "Ga₅₉B₄N₆₃H₁₅F₉", "forms_relaxed_by_dft": 2, "bonded_neighbours_Å": {"B51": "N39 1.61, N61 1.67, N65 1.67, N63 1.67"}, "bader_charges_e": {"B51": 2.2}, "gap_eV": {"r²SCAN+rVV10": 2.76, "HSE06-D3(BJ)": 3.6}, "band_edges_from_the_vacuum_eV": {"r²SCAN+rVV10": {"highest_filled": -5.56, "lowest_empty": -2.8}, "HSE06-D3(BJ)": {"highest_filled": -6.02, "lowest_empty": -2.43}}, "dipole_e_Å": 1.51, "positions_Å": "N39 0.92 1.59 15.39; B51 0.92 1.59 13.78; N61 1.71 0.22 13.23; N63 -0.66 1.59 13.24; N65 1.71 2.96 13.24"}]}, "notes_on_the_results": {"doubts": ["The slab is bonded otherwise in the state “B in the top atomic layer (a site that bears an adatom)” than in “B in the fifth atomic layer” (B6–N16 parted), so the energy between them includes that rebuilding.", "In the state “B in the top atomic layer (a site that bears an adatom)”, B6–N16 has opened to 3.01 Å, so the dopant doesn't have all of that site's bonds."]}, "run_times": ["r²SCAN+rVV10 relaxation in our DFT code, with the learned potential PET-MAD choosing the steps, 6 runs (150 atoms): 162 to 404 s each on 16 vCPUs (AMD EPYC, Intel Xeon).", "r²SCAN+rVV10 single point in our DFT code, with a search for lower electronic states, 6 runs (150 atoms): 186 to 395 s each on 16 vCPUs (AMD EPYC, Intel Xeon).", "rev-vdW-DF2 single point in our DFT code, with a search for lower electronic states, 4 runs (150 atoms): 203 to 268 s each on 16 vCPUs (Intel Xeon).", "RPBE single point in our DFT code, with a search for lower electronic states, 4 runs (150 atoms): 139 to 220 s each on 16 vCPUs (AMD EPYC, Intel Xeon).", "HSE06-D3(BJ) single point in our DFT code, with a search for lower electronic states, 4 runs (150 atoms): 1,134 to 3,314 s each on 16 vCPUs (AMD EPYC, Intel Xeon).", "a run of our DFT code that needed more memory, 4 runs (150 atoms): 1,742 to 6,009 s each on 16 vCPUs (AMD EPYC, Intel Xeon).", "ωB97M-V single point in our DFT code, with a search for lower electronic states, 4 runs (150 atoms): 1,816 to 3,949 s each on 32 vCPUs (AMD EPYC, AMD EPYC 9755, Intel Xeon)."]}